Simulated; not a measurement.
{"formula": "Ta2O5", "space_group": "Pbam", "property": "Seebeck coefficient against doping and temperature", "of": {"carriers": "holes"}, "method": {"name": "Boltzmann equation at a constant relaxation time, on HSE06's bands with spin–orbit coupling, as our own script fitted them to its levels and r²SCAN's", "program": "The DFT code and BoltzTraP2 26.3.1", "known_error": "In our only tests with gaps over 1 eV in r²SCAN, on three oxides and TiCoSb, whose gaps reach 2.2 eV, it fell short of all 14 measured coefficients, typically by a third. Our checks add no k-points between the lines that a note describes, so a value can occasionally be off by several times what they show, above all where many bands cross near an edge, as in a supercell."}, "notes": ["Each mass is that of one parabolic band with as many holes and the same conductivity or Seebeck coefficient.", "The values without an axis are for grains of all orientations side by side.", "While one sign of carrier conducts, the coefficient depends on how the relaxation time changes with energy, and not on its length. The second set of values has scattering in proportion to the density of states, which in doped crystals missed measurements by more, nearly always falling short, and sometimes had the wrong sign.", "Doping only moves the Fermi level in the static crystal's bands, which is crude at 10²¹ per cm³. Phonon drag and polarons are left out, and whether the crystal can be so doped or so heated isn't calculated.", "The remaining notes are on the crystal's structure and ground state.", "In a wide-gap oxide of Ti, V, Nb, Ta, Mo or W, the gap in r²SCAN is typically 0 to 15% below the measured edge of absorption, by our tests."], "caution": "Some of these results are doubtful; see the notes after them.", "structure": {"cell": {"a": 5.604, "b": 12.122, "c": 3.564}, "sites": [["Ta", "4g", 0.1473, 0.1424, 0], ["O", "2a", 0, 0, 0], ["O", "4g", 0.1173, 0.7718, 0], ["O", "4h", 0.2363, 0.6179, 0.5]], "relaxed_in": "r²SCAN", "starting_structure": "a calculated one from the Alexandria database"}, "values": {"net_doping_per_cm3": [1e+18, 1e+19, 1e+20, 1e+21], "seebeck_coefficient_microvolt_per_K": {"300 K": [718, 520, 324, 141], "600 K": [793, 594, 396, 202], "900 K": [826, 628, 429, 232]}, "seebeck_coefficient_with_scattering_by_density_of_states_microvolt_per_K": {"300 K": [674, 476, 280, 115], "600 K": [792, 594, 398, 217], "900 K": [844, 646, 448, 255]}, "seebeck_coefficient_by_axis_microvolt_per_K": {"a": {"300 K": [698, 500, 301, 106], "600 K": [746, 548, 349, 149], "900 K": [794, 596, 398, 205]}, "b": {"300 K": [691, 493, 295, 101], "600 K": [737, 539, 340, 137], "900 K": [766, 567, 369, 168]}, "c": {"300 K": [738, 540, 344, 164], "600 K": [817, 618, 420, 224], "900 K": [843, 645, 446, 246]}}, "conductivity_over_relaxation_time_1e18_per_ohm_m_s": {"300 K": [0.0053, 0.053, 0.52, 4.7], "600 K": [0.0044, 0.044, 0.43, 4.1], "900 K": [0.004, 0.04, 0.4, 3.9]}, "conductivity_over_relaxation_time_by_axis_1e18_per_ohm_m_s": {"a": {"300 K": [0.0012, 0.012, 0.11, 0.92], "600 K": [0.00073, 0.0073, 0.071, 0.6], "900 K": [0.00055, 0.0055, 0.054, 0.48]}, "b": {"300 K": [0.0056, 0.056, 0.55, 4.3], "600 K": [0.0033, 0.033, 0.33, 2.7], "900 K": [0.0023, 0.023, 0.23, 2.0]}, "c": {"300 K": [0.009, 0.09, 0.9, 8.8], "600 K": [0.009, 0.09, 0.9, 9.1], "900 K": [0.0092, 0.092, 0.92, 9.3]}}, "fermi_level_below_the_valence_band_top_eV": {"300 K": [-0.16, -0.1, -0.04, 0.04], "600 K": [-0.37, -0.25, -0.13, 0.01], "900 K": [-0.59, -0.41, -0.23, -0.04]}, "conductivity_mass_in_electron_masses": {"300 K": [5.3, 5.4, 5.4, 6.0], "600 K": [6.5, 6.5, 6.5, 6.8], "900 K": [7.0, 7.0, 7.0, 7.2]}, "seebeck_mass_in_electron_masses": {"300 K": [5.7, 5.7, 5.7, 5.6], "600 K": [5.1, 5.1, 5.1, 4.9], "900 K": [4.4, 4.4, 4.4, 4.2]}, "highest_power_factor_over_relaxation_time_1e10_W_per_m_K2_s": {"300 K": 9.5, "600 K": 17, "900 K": 21}, "doping_at_that_power_factor_per_cm3": {"300 K": 7e+20, "600 K": 1e+21, "900 K": 1e+21}, "seebeck_coefficient_at_that_power_factor_microvolt_per_K": {"300 K": 163, "600 K": 202, "900 K": 232}, "gap_of_these_bands_eV": 4.56}, "ground_state": {"method": "r²SCAN", "program": "dft", "energy_above_hull_meV_per_atom": 114, "magnetic_order": "none"}, "notes_on_the_results": {"notes": ["The holes are so heavy that they may hop rather than move in bands, which the calculation assumes.", "The bands are r²SCAN's, corrected by a fit to HSE06's own levels at 38 k-points. Near the edges the fit misses a point that is left out of it by about 2 meV, on average.", "The bands have a gap of 4.56 eV, against a gap of 3.52 eV in r²SCAN with spin–orbit coupling.", "The sums count the calculated bands' states within 1.2 eV of the band edges, with BoltzTraP2's limit on the Fermi function's argument (fd._FD_XMAX) set to 60. For the second set, our script finds the mean squared velocity at each energy in bins of 0.005 meV, on up to eight randomly shifted k-meshes.", "BoltzTraP2 interpolated the bands from 855 k-points that symmetry leaves distinct, and misses further points near the edges by about 1 meV. The crystal's lattice planes lie up to 12.1 Å apart, so each k-point near a band edge was put on a line of 16 across the zone, at right angles to those planes. As a check, the sums were repeated with lines of half as many, and with a Fourier series that is smoother from one line to the next, each time with other random shifts. That changes the given tables of Seebeck coefficients and conductivities by 3% or less, with a coefficient's size taken as at least 86 μV/K and at most 500.", "The highest power factor is sought among the dopings of 10¹⁷ to 10²¹ per cm³ that give the coefficient the carriers' own sign, and leave the Fermi level within 0.5 eV of the gap. At 600 and 900 K it is still rising at one of those limits.", "The remaining notes are on the crystal's structure and ground state.", "The crystal lies 114 meV per atom above another structure of this formula, one built by analogy with a form of Nb₂O₅, in space group C2/c.", "Another structure of this formula, one from the Materials Project in space group C2/m, lies 101 meV per atom below the crystal."]}, "run_times": {"this_property": ["r²SCAN+SOC single point with band energies, 5 runs (14 atoms, 48 k-points): from 11 s (bands at 8 k-points) to 72 s (bands at 111 k-points) on 16 vCPUs (Intel Xeon), summing to 2.6 min.", "Gaussian-process model of a hybrid's correction to the bands, 3 runs: 1 to 2 s each on 4 vCPUs (AMD EPYC), summing to 4 s.", "HSE06+SOC single point with band energies, 2 runs (14 atoms, 18 k-points, light settings): 2.1 min (bands at 18 k-points) and 2.6 min (bands at 12 k-points) on 16 vCPUs (Intel Xeon).", "r²SCAN+SOC single point with band energies, 6 runs (14 atoms, 48 k-points): from 48 s (bands at 113 k-points) to 3.1 min (bands at 112 k-points) on 16 vCPUs (Intel Xeon), summing to 7.5 min.", "BoltzTraP2, band interpolation and Boltzmann transport, 3 runs (14 atoms, 12 bands): from 26 s (457 irreducible k-points) to 32 s (855 irreducible k-points) on 4 vCPUs (AMD EPYC), summing to 87 s.", "Together these used 4.1 vCPU-hours."]}}